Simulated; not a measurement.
{"formula": "Ti6CO2N3", "space_group": "C2/m", "property": "orbital make-up of the electronic states", "method": {"name": "r²SCAN, with Löwdin's projections of the states", "program": "our DFT code", "known_error": "In our tests on 61 crystals, our DFT code and VASP agreed within 0.05 eV on a centre and 1 point on a share nine times in ten, but another choice of orbitals often changes a share by 10 to 60% of itself, and typically moves a centre by 0.1 eV, or by 0.3 for an early metal's d and 0.7 for a metal's p."}, "notes": ["Our DFT code projects the states on free atoms' orbitals, made orthogonal by Löwdin's method, and our own script averages over energy, so counts and shares are approximate.", "A shell's centre is the mean energy of the middle 80% of its filled states, over all its element's atoms, and its marks are the means around their 10% and 90% points. Its count includes its share of the bonds, so a formally empty shell has one too.", "What a shell has below the lowest energy that is counted, as in the 2s bands of N, O and F, is left out, so its count can be short.", "Energies are from the Fermi level, and states are counted down to −12 eV. A shell may have gaps between its marks, so its centre is a mean and needn't be a level. Weight in a distant band can pull a mark far out, and the centre too.", "Densities of states are of both spins, and are converged to about 5%, except beside narrow peaks and in dips. Those at the Fermi level are averaged over about 0.1 eV, so beside a steep edge they take in its tail.", "The rest of the states lies in shells that aren't named, such as most elements' outer s, or in no orbital, as between the atoms. Most metals' empty p shells aren't projected on, so their neighbours' counts and shares take in part of that weight."], "structure": {"cell": {"a": 5.226, "b": 9.082, "c": 5.205, "beta": 109.43}, "sites": [["Ti", "4i", 0.232, 0, 0.739], ["Ti", "8j", 0.2464, 0.1579, 0.2661], ["C", "2a", 0, 0, 0], ["O", "4g", 0, 0.3321, 0], ["N", "2d", 0, 0.5, 0.5], ["N", "4h", 0, 0.1701, 0.5]], "relaxed_in": "r²SCAN", "starting_structure": "a calculated one from the Alexandria database"}, "values": {"filled_shells": {"Ti 3d": {"electrons_per_atom": 2.5, "centre_eV": -3.82, "lower_mark_eV": -7.3, "upper_mark_eV": -0.4}, "C 2p": {"electrons_per_atom": 3.4, "centre_eV": -4.17, "lower_mark_eV": -6.3, "upper_mark_eV": -3.2}, "O 2p": {"electrons_per_atom": 5.0, "centre_eV": -6.9, "lower_mark_eV": -8.0, "upper_mark_eV": -4.9}, "N 2p": {"electrons_per_atom": 4.2, "centre_eV": -5.86, "lower_mark_eV": -7.4, "upper_mark_eV": -4.5}}, "states_at_the_fermi_level_per_eV_per_atom": 0.45, "mean_states_per_eV_per_atom_in_ranges_from_the_fermi_level": {"−1.5 to 0 eV": 0.3, "−0.3 to 0 eV": 0.38, "0 to 0.3 eV": 0.57, "0 to 1.5 eV": 0.69}, "shares_at_the_fermi_level_percent": {"Ti 3d": 88, "N 2p": 4, "O 2p": 4, "C 2p": 2, "the rest": 2}, "states_at_the_fermi_level_per_eV_per_atom_of_its_element": {"Ti 3d": 0.8, "C 2p": 0.098, "O 2p": 0.1, "N 2p": 0.073}}, "ground_state": {"method": "r²SCAN", "program": "our DFT code", "energy_above_hull_meV_per_atom": 14, "magnetic_order": "none"}, "notes_on_the_results": {"notes": ["Within 1.5 eV of the Fermi level the density of states, per eV and atom and averaged over about 0.1 eV, is highest (1.28) at the upper end of that range. Within 1.5 eV of the Fermi level it is lowest (0.20) at the lower end of that range."]}, "run_times": {"this_property": ["Our DFT code, r²SCAN single point with density of states (12 atoms, 448 k-points, 3,150-point k-mesh for the density of states): 37 s on 16 vCPUs (AMD EPYC)."]}}